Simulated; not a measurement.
{"formula": "RbTl2F8", "space_group": "C2/m", "property": "band gap", "method": {"name": "HSE06, without phonons or spin–orbit coupling, but for the values that name the coupling", "program": "dft", "known_error": "We have no test on such magnets, and in our tests on 44 magnetic insulators of 3d metals HSE06 missed the measured gap by 0.7 eV on average."}, "notes": ["The least direct gap is taken within one spin.", "That is with the moments along c, and is only an estimate, since a magnet's band edges may be other states in the two methods.", "Coordinates of k are in the reciprocal axes of the conventional cell.", "The remaining notes are on the crystal's structure and ground state.", "r²SCAN can choose the wrong magnetic order, or give one to a crystal that really has none."], "caution": "The crystal's structure or ground state is in some doubt; see the notes after the results.", "values": {"band_gap_eV": 3.03, "gap_type": "indirect", "valence_top_at": "zone-boundary point k = (0.5, 0.5, −0.5)", "conduction_bottom_at": "zone-boundary point k = (0, 1, 0.5)", "least_direct_gap_eV": 3.1, "least_direct_gap_at": "zone-boundary point k = (0.5, 0.5, −0.5)", "band_gap_with_spin_orbit_eV": 3.0, "sizes_of_the_largest_moments_within_atomic_spheres_μB": {"F": 0.48}}, "structure": {"cell": {"a": 6.776, "b": 11.201, "c": 4.24, "beta": 94.33}, "sites": [["Rb", "2a", 0, 0, 0], ["Tl", "4h", 0, 0.31, 0.5], ["F", "4g", 0, 0.2604, 0], ["F", "4i", 0.4455, 0, 0.205], ["F", "8j", 0.1974, 0.1385, 0.5275]], "relaxed_in": "r²SCAN", "starting_structure": "a calculated one from the Alexandria database"}, "ground_state": {"method": "r²SCAN", "program": "dft", "energy_above_hull_meV_per_atom": 6, "band_gap_eV": 1.47, "band_gap_with_spin_orbit_eV": 1.44, "magnetic_order": "ferromagnetic", "kind_of_order_is_decided_in_this_method": false}, "notes_on_the_results": {"notes": ["Both edges belong to the minority spin.", "The gap with spin–orbit coupling is HSE06's, less the 0.03 eV that the coupling takes from the gap in r²SCAN on this structure.", "The remaining notes are on the crystal's structure and ground state.", "The magnetic order is undecided, since the lowest states are too close to rank with confidence."]}, "run_times": {"this_property": ["HSE06 single point with band energies (11 atoms, 45 k-points, bands at 7 k-points, spin-polarised): 29 s on 16 vCPUs (Intel Xeon)."]}}